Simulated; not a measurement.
{"formula": "LiCdPuO5", "space_group": "C2/c", "property": "orbital make-up of the electronic states", "method": {"name": "r²SCAN+U (U = 1 eV on Pu), with Löwdin's projections of the states", "program": "dft", "known_error": "We haven't tested it with a U on an f shell, and without a U another choice of orbitals often changes a share by 10 to 60% of itself, and typically moves a centre by 0.1 eV, or by 0.3 for an early metal's d and 0.7 for a metal's p."}, "notes": ["The DFT code projects the states on free atoms' orbitals, made orthogonal by Löwdin's method, and our own script averages over energy, so counts and shares are approximate.", "A shell's centre is the mean energy of the middle 80% of its filled states, over all its element's atoms, and its marks are the means around their 10% and 90% points. Its count includes its share of the bonds, so a formally empty shell has one too.", "What a shell has below the lowest energy that is counted, as in the 2s bands of N, O and F, is left out, so its count can be short.", "In our tests against measurement (in arXiv:1505.05245 and arXiv:2007.11150), r²SCAN put the d states of Zn and Cd 1.6 to 3.2 eV too high.", "Energies are from the valence-band top, and states are counted down to −12 eV, or −17 for Cd 4d. A shell may have gaps between its marks, so its centre is a mean and needn't be a level. Weight in a distant band can pull a mark far out, and the centre too.", "The U lowers the filled states of the shell that it acts on and raises the empty ones, so these figures depend on its size.", "In reality the 5f states of Pu are much changed by spin–orbit coupling and by correlation, which are left out, so their figures are only a rough guide.", "The shares of the highest filled and the lowest empty state are means over any states that are degenerate with them. Those within 0.3 eV can differ, since a flatter band nearby can outweigh that state.", "The rest of the states lies in shells that aren't named, such as most elements' outer s, or in no orbital, as between the atoms. Most metals' empty p shells aren't projected on, so their neighbours' counts and shares take in part of that weight.", "The d shell of Pu is wide enough to take in part of the neighbours' states, so its weight in the filled states can be too high.", "The remaining notes are on the crystal's structure and ground state.", "With spin–orbit coupling a gap in r²SCAN+U is usually too narrow, so it needn't be nearer the real one than the gap without.", "r²SCAN+U can choose the wrong magnetic order, or give one to a crystal that really has none."], "caution": "The crystal's structure or ground state is in some doubt; see the notes after the results.", "values": {"filled_shells": {"Cd 4d": {"electrons_per_atom": 9.9, "centre_eV": -6.74, "lower_mark_eV": -6.9, "upper_mark_eV": -5.7}, "Pu 6d": {"electrons_per_atom": 1.7, "centre_eV": -3.48, "lower_mark_eV": -4.5, "upper_mark_eV": -2.1}, "Pu 5f": {"electrons_per_atom": 4.7, "centre_eV": -1.95, "lower_mark_eV": -3.3, "upper_mark_eV": -0.8}, "O 2p": {"electrons_per_atom": 4.6, "centre_eV": -2.19, "lower_mark_eV": -4.0, "upper_mark_eV": -0.5}}, "shares_within_0.3_eV_of_the_valence_band_top_percent": {"O 2p": 79, "Pu 5f": 9, "Cd 4d": 4, "the rest": 7}, "shares_within_0.3_eV_of_the_conduction_band_bottom_percent": {"Pu 5f": 82, "O 2p": 13, "the rest": 5}, "shares_of_the_highest_filled_state_percent": {"O 2p": 74, "Pu 5f": 12, "Cd 4d": 6, "the rest": 8}, "shares_of_the_lowest_empty_state_percent": {"Pu 5f": 88, "O 2p": 6, "the rest": 6}}, "structure": {"cell": {"a": 6.485, "b": 9.843, "c": 7.645, "beta": 111.84}, "sites": [["Li", "4e", 0, 0.0421, 0.25], ["Cd", "4e", 0, 0.4436, 0.25], ["Pu", "4c", 0.25, 0.25, 0], ["O", "4e", 0, 0.6709, 0.25], ["O", "8f", 0.0341, 0.1792, 0.0723], ["O", "8f", 0.2372, 0.4325, 0.1256]], "relaxed_in": "r²SCAN+U (U = 1 eV on Pu)", "starting_structure": "a calculated one from the Alexandria database"}, "ground_state": {"method": "r²SCAN+U", "program": "dft", "energy_above_hull_meV_per_atom": 115, "magnetic_order": "antiferromagnetic"}, "notes_on_the_results": {"notes": ["The remaining notes are on the crystal's structure and ground state.", "The ground state's moments on plutonium are the spins alone, without the orbital moments that spin–orbit coupling brings. The real moments on plutonium, and their order, may be quite different, or they may vanish.", "The electrons with a U may settle in several states, and this is the lowest that a search found in this cell.", "The ground state's band edges weren't searched for again with spin–orbit coupling, so its gap with that may be too wide."]}, "run_times": {"this_property": ["r²SCAN+U single point with density of states (32 atoms, 48 k-points, 432-point k-mesh for the density of states, spin-polarised): 3.8 min on 16 vCPUs (Intel Xeon)."]}}